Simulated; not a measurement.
{"formula": "ScMgAu2", "space_group": "Fm-3m", "property": "orbital make-up of the electronic states", "method": {"name": "r²SCAN, with Löwdin's projections of the states", "program": "our DFT code", "known_error": "In our tests on 61 crystals, our DFT code and VASP agreed within 0.05 eV on a centre and 1 point on a share nine times in ten, but another choice of orbitals often changes a share by 10 to 60% of itself, and typically moves a centre by 0.1 eV, or by 0.3 for an early metal's d and 0.7 for a metal's p."}, "notes": ["Our DFT code projects the states on free atoms' orbitals, made orthogonal by Löwdin's method, and our own script averages over energy, so counts and shares are approximate.", "A shell's centre is the mean energy of the middle 80% of its filled states, over all its element's atoms, and its marks are the means around their 10% and 90% points. Its count includes its share of the bonds, so a formally empty shell has one too.", "Energies are from the Fermi level, and states are counted down to −12 eV, or −17 for Sc 3d. A shell may have gaps between its marks, so its centre is a mean and needn't be a level. Weight in a distant band can pull a mark far out, and the centre too.", "Densities of states are of both spins, and are converged to about 5%, except beside narrow peaks and in dips. Those at the Fermi level are averaged over about 0.1 eV, so beside a steep edge they take in its tail.", "The d shell of Sc is wide enough to take in part of the neighbours' states, so its weight in the filled states and at the Fermi level can be too high.", "These states are calculated without spin–orbit coupling, which would split Au 5d."], "caution": "Some of these results are doubtful; see the notes after them.", "values": {"filled_shells": {"Sc 3d": {"electrons_per_atom": 2.0, "centre_eV": -2.43, "lower_mark_eV": -5.9, "upper_mark_eV": -0.2}, "Au 5d": {"electrons_per_atom": 9.7, "centre_eV": -5.09, "lower_mark_eV": -6.0, "upper_mark_eV": -4.0}}, "states_at_the_fermi_level_per_eV_per_atom": 0.47, "mean_states_per_eV_per_atom_in_ranges_from_the_fermi_level": {"−1.5 to 0 eV": 0.41, "−0.3 to 0 eV": 0.47, "0 to 0.3 eV": 0.48, "0 to 1.5 eV": 0.43}, "shares_at_the_fermi_level_percent": {"Sc 3d": 51, "Au 5d": 8, "the rest": 41}, "states_at_the_fermi_level_per_eV_per_atom_of_its_element": {"Sc 3d": 0.94, "Au 5d": 0.075}}, "structure": {"cell": {"a": 6.649}, "sites": [["Sc", "4a", 0, 0, 0], ["Mg", "4b", 0.5, 0.5, 0.5], ["Au", "8c", 0.25, 0.25, 0.25]], "relaxed_in": "r²SCAN", "starting_structure": "a calculated one from the Materials Project"}, "ground_state": {"method": "r²SCAN", "program": "our DFT code", "energy_above_hull_meV_per_atom": 0, "magnetic_order": "none"}, "notes_on_the_results": {"notes": ["Within 1.5 eV of the Fermi level the density of states, per eV and atom and averaged over about 0.1 eV, is highest (0.56) at +0.45 eV. Within 1.5 eV of the Fermi level it is lowest (0.24) at the lower end of that range.", "The rest of the states lies in shells that aren't named, such as most elements' outer s, or in no orbital, as between the atoms. At the Fermi level it is so large that the named shells are a poor description. Most metals' empty p shells aren't projected on, so their neighbours' counts and shares take in part of that weight."]}, "run_times": {"this_property": ["Our DFT code, r²SCAN single point with density of states (4 atoms, 9×9×9 k-mesh, 17×17×17 k-mesh for the density of states): 11 s on 4 vCPUs (AMD EPYC)."]}}